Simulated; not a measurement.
{"case": "N in place of Ge at the interface of NiGe(001) on Ge(001)", "method": "The results below are calculated by density functional theory, and not measured. Each follows the name of its functional. The learned potential PET-MAD relaxed 305 starting structures. From its lowest, undistorted sites and displacements of the best, r²SCAN in our DFT code (PAW, 500 eV, Gaussian smearing of 0.1 eV) relaxed 37 to 0.02 eV/Å on a shifted 3×2 k-mesh, and gave the listed sites' values on 5×4. The slab has a dipole correction. Its two ends are held, at the distance that PET-MAD's relaxation or else the clean cell gave, unless r²SCAN's stress across it was over 0.3 GPa and so reset that. HSE06, also in our DFT code, ran on the whole cell at r²SCAN's structures. Its value is its difference from r²SCAN on 2×2, added to r²SCAN's. Taking that on 2×2 with another shift instead moves the energies and shifts that are given by up to 0.06 eV. For 5 of HSE06's sites our DFT code warned that a state with a gap or unpaired electrons might lie lower, which wasn't pursued. Band edges are the bulk crystal's in the same functional, placed in the cell by the potential at its atoms. A site has spin only where a moment is given. Nothing has spin–orbit coupling.", "check_against_measurements": "This method failed its check against measurements: r²SCAN missed 14 segregation and partition energies at silicides and germanides by 0.46 eV (root mean square), against 0.28 eV for guessing zero, though nearly all of those rest on one study each and about half weren't at equilibrium. Its shifts at the lowest site missed 22 measured changes in the effective barrier, mostly at unknown densities of dopant, by 0.26 eV, against 0.29 eV for guessing no change, and had the right sign for only 11 of the 15 that were 0.1 eV or more. No measurement tested the segregation energy from the semiconductor's interior, which site is lowest, the barriers themselves, or any value in HSE06 or at the lower density.", "numerical_checks": "In 24 cases at contacts, r²SCAN single points in VASP came within 0.08 eV of our DFT code's for one segregation energy each and any shift, and a finer k-mesh moved those by up to 0.04 eV. A longer search found no lower site for that energy but for a form of Se in Si that only a dense sheet can take. A slab thinner by a fifth moved four dopants' energies at one contact by up to 0.07 eV from the semiconductor's interior and 0.13 eV from the metal's.", "limits": "This is one ordered interface at 0 K, with one dopant atom in each cell. It has no steps, dislocations, vacancies, clusters or second phases, which can dominate a real sample, and nothing tests whether so much of the dopant would dissolve.", "interface": "Calculated figures here are r²SCAN's, unless another method is named. NiGe (MnP type, space group Pnma, with a = 5.31, b = 3.45 and c = 5.80 Å before straining) is laid with its (001) face on Ge(001), and its [2 1 0] direction along the semiconductor's [0 1 0]. The semiconductor has r²SCAN's own lattice, and the contact is strained to fit it, by +1.7% along that direction and +3.8% across it, with a shear strain of 0.8%. That leaves it under a mean tension of 3.8 GPa, which a relaxed film lacks. That stress lowers a dopant's energy inside the contact by about 0.12 eV for each 5 Å³ that it adds, and does the opposite for one that shrinks the crystal. This orientation was picked because it fits a small cell, and needn't be the one in which a real film grows. The Ge ends in a plane of 5 Ge (a whole one has 6), with 1 bond between those atoms. The next plane has 1 Ni, and the one over it 1 Ge. At the interface, 1 Ni lies off the contact's own sites, and is counted with it. The bonds from the semiconductor to the contact, up to 1.2 times the sum of the covalent radii, are 7 Ge–Ni of 2.35 to 2.53 Å and 5 Ge–Ge of 2.43 to 2.80 Å. The slab has 30 Å of the semiconductor under 17 Å of the contact. The contact's far face is held on the strained crystal's sites, and is bare. Hydrogen closes every bond of the semiconductor's far face. In r²SCAN the Fermi level lies in or close to the valence band, so carriers bend the bands, by 0.06 eV between a depth of 8 Å and where the barrier is read. A test of whether the clean slab would keep a magnetic moment gave no result. The learned potential PET-MAD searched over where each crystal ends and how the two lie, with single atoms of Ni and Ge added or removed, and r²SCAN relaxed 10 of its lowest structures. The lowest of those was taken. Short anneals with that potential then found no lower arrangement of the same atoms. The search may have missed a lower structure, and kept only abrupt ones, so any mixing or further reaction of the two crystals is left out. The structure wasn't compared with a measured one.", "definitions": "The segregation energy is that of the cell with N on the lowest site found at the interface, less that with it on the lowest found in one side's interior, both in place of Ge. It is negative where the dopant prefers the interface, which reaches from about 3.7 Å under the boundary to 3.6 Å over it. The boundary is the height at which Ge, below, meets NiGe. The energies in sites count from that lowest site at the interface. Every cell is neutral and has one dopant, so in an interior too the dopants form a sheet. Its carriers can pass to the other side, 1 to 2 nm away, so that reference isn't a bulk crystal's at a set Fermi level. The shift is the doped cell's barrier for electrons less the clean cell's, from the electrostatic potential at the deep atoms of each side, so that it includes any band bending in the first 1 to 2 nm. The barrier for holes changes by as much the other way. A barrier lies between the Fermi level and a band edge of bulk Ge, and is negative where the Fermi level is in that band. N was also tried in place of Ni or as an interstitial, with DFT only where the potential put that near the lowest. Sites that replace different atoms are compared at the chemical potentials that the crystals Ge and NiGe set.", "warnings": ["HSE06 had a coarse k-mesh here, on which other contacts' shifts were up to about 0.1 eV off.", "In r²SCAN the fit leaves NiGe under a mean tension of 3.8 GPa, which can move a misfitting dopant's energy there by tenths of an eV from a relaxed film's.", "There is no value at a lower density, so how far the results are from a lone dopant's is untested.", "Some of these results are doubtful; see the notes after them."], "dopant_density_in_1e14_per_cm2": 1.03, "segregation_energy_eV": {"from the interior of Ge": {"r2SCAN": -1.88, "HSE06": -1.9}, "from the interior of NiGe": {"r2SCAN": -2.2, "HSE06": -2.73}}, "electron_barrier_shift_eV": {"r2SCAN": -0.08, "HSE06": -0.15}, "lowest_site_at_the_interface": {"relaxed_in": "r2SCAN", "place": "the first atomic layer of Ge", "sort": "in place of Ge", "height_over_the_boundary_A": -0.7, "neighbours": "3 Ge at 1.89 to 1.90 Å", "replaces_atom": 144, "moved_off_that_site_A": 0.8, "largest_move_of_another_atom_A": 0.7}, "partition_energy_eV": {"inside NiGe less inside Ge": {"r2SCAN": 0.32, "HSE06": 0.84}}, "barriers_eV": {"r2SCAN": {"clean": {"for electrons": 0.38, "for holes": -0.03}, "doped": {"for electrons": 0.3, "for holes": 0.05}}, "HSE06": {"clean": {"for electrons": 0.73, "for holes": 0.01}, "doped": {"for electrons": 0.58, "for holes": 0.16}}}, "over_all_sorts_of_site_in_r2SCAN": {"lowest_sort": {"at the interface": "as an interstitial", "inside Ge": "in place of Ge", "inside NiGe": "in place of Ni"}, "segregation_energy_eV": {"from the interior of Ge": -2.06, "from the interior of NiGe": -1.02}, "electron_barrier_shift_eV": 0.0}, "sites": [{"relaxed_in": "r2SCAN", "place": "the interior of Ge", "sort": "in place of Ge", "height_over_the_boundary_A": -14.3, "neighbours": "4 Ge at 2.11 to 2.15 Å", "replaces_atom": 77, "counts_as_the_interface": false, "energy_eV": {"r2SCAN": 1.88, "HSE06": 1.9}, "raises_the_upper_ends_levels_against_the_lowers_by_eV": {"r2SCAN": 0.2}}, {"relaxed_in": "r2SCAN", "place": "the seventh atomic layer of Ge", "sort": "in place of Ge", "height_over_the_boundary_A": -8.7, "neighbours": "4 Ge at 2.12 to 2.13 Å", "replaces_atom": 99, "counts_as_the_interface": false, "energy_eV": {"r2SCAN": 1.72}, "raises_the_upper_ends_levels_against_the_lowers_by_eV": {"r2SCAN": 0.2}}, {"relaxed_in": "r2SCAN", "place": "the third atomic layer of Ge", "sort": "in place of Ge", "height_over_the_boundary_A": -3.2, "neighbours": "4 Ge at 2.02 to 2.19 Å", "replaces_atom": 124, "largest_move_of_another_atom_A": 0.6, "counts_as_the_interface": true, "energy_eV": {"r2SCAN": 0.79, "HSE06": 0.62}, "electron_barrier_shift_eV": {"r2SCAN": -0.13, "HSE06": -0.26}}, {"relaxed_in": "r2SCAN", "place": "the second atomic layer of Ge", "sort": "in place of Ge", "height_over_the_boundary_A": -2.1, "neighbours": "3 Ge at 1.89 to 1.94 Å", "replaces_atom": 113, "moved_off_that_site_A": 0.8, "largest_move_of_another_atom_A": 0.6, "counts_as_the_interface": true, "energy_eV": {"r2SCAN": 0.3}, "electron_barrier_shift_eV": {"r2SCAN": -0.02}}, {"relaxed_in": "r2SCAN", "place": "the second atomic layer of Ge", "sort": "in place of Ge", "height_over_the_boundary_A": -1.7, "neighbours": "4 Ge at 2.03 to 2.15 Å", "replaces_atom": 125, "counts_as_the_interface": true, "energy_eV": {"r2SCAN": 0.67}, "electron_barrier_shift_eV": {"r2SCAN": -0.11}}, {"relaxed_in": "r2SCAN", "place": "the first atomic layer of Ge", "sort": "in place of Ge", "height_over_the_boundary_A": -0.7, "neighbours": "3 Ge at 1.89 to 1.90 Å", "replaces_atom": 144, "moved_off_that_site_A": 0.8, "largest_move_of_another_atom_A": 0.7, "counts_as_the_interface": true, "energy_eV": {"r2SCAN": 0.0, "HSE06": 0.0}, "electron_barrier_shift_eV": {"r2SCAN": -0.08, "HSE06": -0.15}}, {"relaxed_in": "r2SCAN", "place": "the interface", "sort": "as an interstitial", "height_over_the_boundary_A": -0.3, "neighbours": "3 Ge at 1.84 to 1.90 Å", "counts_as_the_interface": true, "energy_eV": {"r2SCAN": -0.18, "HSE06": -0.22}, "electron_barrier_shift_eV": {"r2SCAN": 0.0, "HSE06": -0.02}}, {"relaxed_in": "r2SCAN", "place": "the interface", "sort": "in place of Ni", "height_over_the_boundary_A": -0.2, "neighbours": "3 Ge at 1.84 to 1.87 Å", "replaces_atom": 185, "moved_off_that_site_A": 1.5, "counts_as_the_interface": true, "energy_eV": {"r2SCAN": -0.17}, "electron_barrier_shift_eV": {"r2SCAN": -0.01}}, {"relaxed_in": "r2SCAN", "place": "the first atomic layer of Ge", "sort": "in place of Ge", "height_over_the_boundary_A": 0.1, "neighbours": "3 Ge at 1.90 to 2.08 Å and 1 Ni at 2.00 Å", "replaces_atom": 120, "moved_off_that_site_A": 0.8, "largest_move_of_another_atom_A": 0.9, "counts_as_the_interface": true, "energy_eV": {"r2SCAN": 0.0, "HSE06": 0.02}, "electron_barrier_shift_eV": {"r2SCAN": 0.02, "HSE06": 0.02}}, {"relaxed_in": "r2SCAN", "place": "the first atomic layer of Ge", "sort": "in place of Ge", "height_over_the_boundary_A": 0.1, "neighbours": "2 Ge at 1.84 to 1.86 Å and 1 Ni at 1.92 Å", "replaces_atom": 120, "moved_off_that_site_A": 1.0, "largest_move_of_another_atom_A": 0.7, "counts_as_the_interface": true, "energy_eV": {"r2SCAN": 0.08}, "electron_barrier_shift_eV": {"r2SCAN": 0.02}}, {"relaxed_in": "r2SCAN", "place": "the interior of NiGe", "sort": "in place of Ni", "height_over_the_boundary_A": 7.8, "neighbours": "3 Ge at 1.90 to 1.96 Å and 1 Ni at 1.92 Å", "replaces_atom": 234, "moved_off_that_site_A": 1.2, "counts_as_the_interface": false, "energy_eV": {"r2SCAN": 0.95}}, {"relaxed_in": "r2SCAN", "place": "the interior of NiGe", "sort": "in place of Ni", "height_over_the_boundary_A": 7.8, "neighbours": "3 Ge at 1.90 to 1.96 Å and 1 Ni at 1.92 Å", "replaces_atom": 218, "moved_off_that_site_A": 1.2, "counts_as_the_interface": false, "energy_eV": {"r2SCAN": 0.84}}, {"relaxed_in": "r2SCAN", "place": "the interior of NiGe", "sort": "in place of Ge", "height_over_the_boundary_A": 8.6, "neighbours": "4 Ni at 1.80 to 1.91 Å", "replaces_atom": 237, "moved_off_that_site_A": 0.8, "largest_move_of_another_atom_A": 1.1, "counts_as_the_interface": false, "energy_eV": {"r2SCAN": 2.2, "HSE06": 2.73}}], "change_in_an_electrons_potential_energy": {"about": "In r²SCAN, with the dopant on that lowest site: the median over the other atoms in slices of 4 Å, against the deep atoms of Ge.", "height_over_the_boundary_A": [-29, -26, -21, -18, -14, -10, -6, -2, 2, 6, 10, 14, 17], "eV": [0.0, 0.0, 0.0, 0.0, -0.01, -0.02, -0.03, -0.06, 0.06, 0.08, 0.08, 0.08, 0.08]}, "structures": {"about": "Cartesian positions in Å, both relaxed in r²SCAN. The doped one has the lowest site at the interface, and began from PET-MAD's relaxed structure. Atoms count from 1.", "cell": [[4.013, 8.0261, 0.0], [-8.0261, 8.0261, 0.0], [0.0, 0.0, 61.3944]], "boundary_z": 37.74, "held_atoms": [1, 2, 8, 9, 15, 16, 22, 23, 29, 30, 36, 37, 43, 44, 45, 46, 47, 48, 49, 50, 51, 52, 53, 54, 198, 199, 200, 201, 214, 215, 216, 217, 230, 231, 232, 233, 246, 247, 248, 249, 262, 263, 264, 265], "clean": ["Ge -0.010 2.310 7.882", "Ge -2.016 13.998 9.213", "Ge -6.029 7.983 10.627", "Ge -0.009 12.046 12.042", "Ge -4.022 6.026 13.460", "Ge 1.998 10.033 14.879", "Ge -2.014 4.014 16.298", "Ge -0.009 6.323 7.883", "Ge -6.029 9.985 9.212", "Ge -6.029 11.995 10.627", "Ge -4.022 8.033 12.042", "Ge -4.022 10.040 13.460", "Ge -2.015 6.020 14.878", "Ge -2.014 8.026 16.297", "Ge -0.010 10.336 7.882", "Ge 1.997 5.971 9.213", "Ge 1.997 7.983 10.627", "Ge -4.022 12.046 12.042", "Ge -4.022 14.052 13.460", "Ge -2.015 10.033 14.879", "Ge -2.014 12.040 16.298", "Ge -4.023 6.323 7.883", "Ge 1.997 9.985 9.212", "Ge -2.016 3.969 10.627", "Ge 4.004 8.033 12.042", "Ge -0.009 2.014 13.460", "Ge -2.015 14.046 14.878", "Ge -6.028 8.026 16.297", "Ge -4.023 10.336 7.882", "Ge -2.016 5.972 9.213", "Ge -2.016 7.983 10.627", "Ge -0.009 4.020 12.042", "Ge -0.009 6.026 13.460", "Ge -6.028 10.033 14.879", "Ge 1.999 4.014 16.298", "Ge -4.023 14.349 7.883", "Ge -2.016 9.985 9.213", "Ge -2.016 11.995 10.627", "Ge -0.009 8.033 12.042", "Ge -0.009 10.040 13.460", "Ge 1.998 6.020 14.878", "Ge 1.999 8.026 16.297", "H -0.009 3.816 7.617", "H -0.009 1.657 6.500", "H -0.009 5.671 6.500", "H -0.009 7.829 7.618", "H -0.009 11.842 7.617", "H -0.010 9.683 6.500", "H -4.023 7.829 7.619", "H -4.023 5.671 6.500", "H -4.023 11.842 7.617", "H -4.022 9.683 6.500", "H -4.022 13.697 6.500", "H -4.022 15.855 7.619", "Ge 4.005 8.026 17.717", "Ge -0.008 2.006 19.136", "Ge -2.013 14.047 20.558", "Ge -6.026 8.028 21.979", "Ge -0.006 12.037 23.392", "Ge -4.023 6.017 24.809", "Ge 2.003 10.033 26.246", "Ge -2.017 4.018 27.666", "Ge 4.008 8.020 29.077", "Ge -0.008 4.014 17.718", "Ge -0.007 6.021 19.138", "Ge -6.027 10.032 20.555", "Ge 2.000 4.011 21.974", "Ge -4.019 8.030 23.399", "Ge -4.017 10.037 24.821", "Ge -2.018 6.011 26.226", "Ge -2.010 8.018 27.635", "Ge -0.011 4.024 29.090", "Ge -0.007 8.026 17.716", "Ge -0.007 10.032 19.135", "Ge 2.000 6.021 20.558", "Ge 2.001 8.027 21.979", "Ge -4.018 12.037 23.392", "Ge -4.019 14.041 24.811", "Ge -2.006 10.039 26.237", "Ge -2.008 12.048 27.661", "Ge -0.006 7.999 29.053", "Ge -0.008 12.040 17.718", "Ge -4.020 6.021 19.138", "Ge 1.999 10.032 20.556", "Ge -2.013 4.013 21.973", "Ge 4.007 8.028 23.401", "Ge -0.005 2.011 24.821", "Ge -2.014 14.047 26.232", "Ge -6.029 8.028 27.648", "Ge -0.009 12.045 29.094", "Ge -4.021 8.026 17.716", "Ge -4.020 10.032 19.136", "Ge -2.013 6.022 20.557", "Ge -2.012 8.028 21.979", "Ge -0.007 4.011 23.392", "Ge -0.006 6.014 24.814", "Ge -6.025 10.042 26.243", "Ge 2.004 4.020 27.674", "Ge -4.014 8.033 29.049", "Ge -4.021 12.040 17.718", "Ge -4.020 14.047 19.138", "Ge -2.013 10.031 20.554", "Ge -2.012 12.036 21.973", "Ge -0.005 8.026 23.400", "Ge -0.001 10.035 24.819", "Ge 2.002 6.010 26.231", "Ge 2.007 8.012 27.649", "Ge -4.007 12.050 29.091", "Ge -0.029 2.004 30.486", "Ge -5.980 6.053 31.944", "Ge -6.013 8.086 33.363", "Ge -0.015 12.008 34.835", "Ge -4.318 6.027 36.215", "Ge -1.775 1.861 37.879", "Ge -0.001 6.028 30.527", "Ge -6.032 10.030 31.873", "Ge -6.010 12.011 33.302", "Ge -4.066 8.114 34.875", "Ge -3.799 10.168 36.271", "Ge -2.203 6.168 37.468", "Ge -0.026 9.993 30.462", "Ge 2.022 6.033 31.941", "Ge 2.013 8.049 33.367", "Ge -3.920 12.004 34.624", "Ge -4.042 14.004 36.000", "Ge -1.210 8.295 38.191", "Ge -4.005 6.053 30.491", "Ge 1.957 10.012 31.889", "Ge -2.095 3.999 33.280", "Ge 0.011 0.078 34.796", "Ge 0.062 2.116 36.225", "Ge -2.339 13.780 37.760", "Ge -4.012 10.023 30.482", "Ge -2.023 6.055 31.944", "Ge -2.030 8.030 33.438", "Ge -0.078 3.945 34.606", "Ge -0.122 5.911 36.032", "Ge -5.926 10.801 37.437", "Ge -3.991 14.055 30.525", "Ge -2.008 9.978 31.908", "Ge -1.925 12.002 33.270", "Ge 0.029 8.058 34.825", "Ge 0.100 10.015 36.417", "Ge 1.967 5.280 37.155", "Ni 3.095 8.634 39.692", "Ni -2.247 2.904 40.124", "Ge -6.598 7.987 39.125", "Ge 0.147 2.423 40.828", "Ni -6.157 7.175 42.435", "Ni 0.615 1.540 43.161", "Ge 3.528 7.800 41.950", "Ge -1.731 2.178 43.676", "Ni -3.094 5.468 39.695", "Ni -4.514 8.011 40.343", "Ge -0.934 4.591 39.093", "Ge -2.271 7.292 40.908", "Ni -0.583 3.901 42.495", "Ni -1.793 6.332 43.163", "Ge -2.844 4.540 41.877", "Ge -4.094 7.042 43.650", "Ni -5.825 10.209 39.711", "Ni 1.047 4.676 40.367", "Ge -3.565 9.885 39.184", "Ge -4.652 12.094 40.720", "Ni -2.970 8.851 42.465", "Ni -4.157 11.220 43.079", "Ge -5.332 9.458 41.956", "Ge 1.522 3.786 43.652", "Ni -0.166 7.017 39.842", "Ni -1.299 9.533 40.287", "Ge 2.096 6.549 39.221", "Ge 0.980 8.781 40.874", "Ni 2.642 5.521 42.463", "Ni 1.432 7.948 43.144", "Ge 0.300 6.140 42.010", "Ge -0.908 8.626 43.668", "Ni -2.519 12.136 39.567", "Ni -3.809 14.332 40.331", "Ge -0.286 11.487 39.075", "Ge -5.300 5.755 40.758", "Ni 0.206 10.371 42.417", "Ni -0.932 12.802 43.074", "Ge -2.099 11.117 41.816", "Ge -3.275 13.448 43.619", "Ni -1.884 10.416 37.726", "Ni 3.061 8.699 45.282", "Ni -2.165 3.082 45.933", "Ge -6.627 8.052 44.729", "Ge 0.183 2.424 46.475", "Ni -6.181 7.171 48.081", "Ni 3.070 8.724 50.904", "Ni -2.142 3.105 51.550", "Ni 0.638 1.543 48.737", "Ge -6.627 8.059 50.345", "Ge 3.517 7.818 47.536", "Ge -1.704 2.207 49.292", "Ge 0.184 2.464 52.121", "Ni -6.194 7.193 53.686", "Ni 0.628 1.575 54.348", "Ge 3.508 7.854 53.140", "Ge -1.709 2.236 54.894", "Ni -3.357 5.512 45.270", "Ni -4.542 7.932 45.917", "Ge -1.025 4.827 44.752", "Ge -2.215 7.261 46.469", "Ni -0.576 3.951 48.074", "Ni -3.350 5.516 50.901", "Ni -4.549 7.921 51.549", "Ni -1.767 6.363 48.730", "Ge -1.012 4.848 50.339", "Ge -2.912 4.620 47.529", "Ge -4.103 7.032 49.290", "Ge -2.223 7.279 52.121", "Ni -0.576 3.983 53.686", "Ni -1.780 6.391 54.348", "Ge -2.913 4.644 53.140", "Ge -4.117 7.052 54.894", "Ni -5.758 10.323 45.279", "Ni 1.064 4.686 45.925", "Ge -3.416 9.699 44.712", "Ge -4.613 12.070 46.474", "Ni -2.968 8.778 48.080", "Ni -5.760 10.331 50.900", "Ni 1.063 4.710 51.545", "Ni -4.176 11.183 48.739", "Ge -3.416 9.666 50.344", "Ge -5.306 9.434 47.540", "Ge 1.505 3.814 49.286", "Ge -4.633 12.093 52.121", "Ni -2.984 8.799 53.686", "Ni -4.188 11.206 54.348", "Ge -5.321 9.460 53.140", "Ge 1.501 3.841 54.894", "Ni -0.138 7.110 45.266", "Ni -1.343 9.529 45.934", "Ge 2.203 6.430 44.733", "Ge 0.986 8.853 46.480", "Ni 2.644 5.560 48.079", "Ni -0.140 7.118 50.902", "Ni -1.339 9.524 51.554", "Ni 1.440 7.960 48.741", "Ge 2.201 6.451 50.345", "Ge 0.308 6.215 47.530", "Ge -0.897 8.635 49.294", "Ge 0.986 8.884 52.121", "Ni 2.635 5.588 53.686", "Ni 1.431 7.996 54.348", "Ge 0.297 6.249 53.140", "Ge -0.906 8.657 54.894", "Ni -2.541 11.950 45.259", "Ni -3.741 14.330 45.918", "Ge -0.218 11.276 44.697", "Ge -5.419 5.657 46.475", "Ni 0.235 10.379 48.083", "Ni -2.546 11.936 50.901", "Ni -3.749 14.340 51.548", "Ni -0.966 12.791 48.741", "Ge -0.207 11.271 50.343", "Ge -2.100 11.050 47.533", "Ge -3.305 13.451 49.292", "Ge -5.433 5.674 52.121", "Ni 0.227 10.404 53.686", "Ni -0.977 12.812 54.348", "Ge -2.110 11.065 53.140", "Ge -3.314 13.473 54.894"], "doped": ["Ge -0.010 2.310 8.034", "Ge -2.016 13.998 9.365", "Ge -6.030 7.984 10.778", "Ge -0.011 12.049 12.191", "Ge -4.025 6.030 13.608", "Ge 1.994 10.038 15.026", "Ge -2.020 4.019 16.443", "Ge -0.009 6.323 8.035", "Ge -6.029 9.985 9.364", "Ge -6.030 11.996 10.778", "Ge -4.024 8.036 12.191", "Ge -4.025 10.043 13.608", "Ge -2.019 6.025 15.025", "Ge -2.020 8.032 16.443", "Ge -0.010 10.336 8.034", "Ge 1.997 5.972 9.365", "Ge 1.996 7.984 10.778", "Ge -4.024 12.049 12.191", "Ge -4.025 14.056 13.608", "Ge -2.019 10.038 15.026", "Ge -2.020 12.046 16.443", "Ge -4.023 6.323 8.035", "Ge 1.997 9.985 9.364", "Ge -2.017 3.970 10.777", "Ge 4.002 8.036 12.192", "Ge -0.012 2.017 13.608", "Ge -2.019 14.051 15.025", "Ge -6.033 8.032 16.443", "Ge -4.023 10.336 8.034", "Ge -2.016 5.972 9.365", "Ge -2.017 7.984 10.778", "Ge -0.011 4.023 12.191", "Ge -0.012 6.030 13.608", "Ge -6.032 10.038 15.026", "Ge 1.993 4.019 16.444", "Ge -4.023 14.349 8.035", "Ge -2.016 9.985 9.364", "Ge -2.017 11.996 10.778", "Ge -0.011 8.036 12.192", "Ge -0.012 10.043 13.608", "Ge 1.994 6.025 15.025", "Ge 1.993 8.032 16.443", "H -0.009 3.816 7.769", "H -0.009 1.657 6.652", "H -0.009 5.671 6.652", "H -0.009 7.829 7.770", "H -0.009 11.842 7.769", "H -0.010 9.683 6.652", "H -4.023 7.829 7.771", "H -4.023 5.671 6.652", "H -4.023 11.842 7.769", "H -4.022 9.683 6.652", "H -4.022 13.697 6.652", "H -4.022 15.855 7.771", "Ge 3.999 8.034 17.861", "Ge -0.015 2.015 19.280", "Ge -2.021 14.057 20.698", "Ge -6.036 8.038 22.117", "Ge -0.017 12.051 23.534", "Ge -4.033 6.032 24.953", "Ge 1.988 10.047 26.375", "Ge -2.035 4.026 27.798", "Ge 3.989 8.038 29.198", "Ge -0.014 4.021 17.862", "Ge -0.015 6.029 19.280", "Ge -6.034 10.043 20.697", "Ge 1.991 4.023 22.115", "Ge -4.029 8.039 23.535", "Ge -4.028 10.048 24.952", "Ge -2.026 6.029 26.371", "Ge -2.022 8.038 27.783", "Ge -0.016 4.036 29.198", "Ge -0.014 8.034 17.861", "Ge -0.016 10.041 19.279", "Ge 1.992 6.030 20.698", "Ge 1.990 8.037 22.118", "Ge -4.029 12.053 23.534", "Ge -4.032 14.061 24.952", "Ge -2.022 10.049 26.372", "Ge -2.025 12.057 27.793", "Ge -0.024 8.050 29.214", "Ge -0.014 12.048 17.861", "Ge -4.028 6.029 19.279", "Ge 1.990 10.042 20.697", "Ge -2.024 4.023 22.114", "Ge 3.997 8.041 23.536", "Ge -0.018 2.022 24.956", "Ge -2.027 14.062 26.372", "Ge -6.038 8.047 27.786", "Ge -0.030 12.059 29.226", "Ge -4.027 8.034 17.860", "Ge -4.028 10.041 19.279", "Ge -2.022 6.030 20.697", "Ge -2.022 8.036 22.117", "Ge -0.018 4.023 23.531", "Ge -0.019 6.025 24.952", "Ge -6.034 10.052 26.371", "Ge 1.998 4.030 27.795", "Ge -4.026 8.040 29.196", "Ge -4.027 12.047 17.862", "Ge -4.028 14.055 19.280", "Ge -2.022 10.042 20.698", "Ge -2.023 12.050 22.115", "Ge -0.017 8.036 23.537", "Ge -0.016 10.045 24.953", "Ge 1.987 6.031 26.370", "Ge 1.981 8.036 27.788", "Ge -4.022 12.050 29.224", "Ge -0.041 2.025 30.600", "Ge -6.018 6.044 32.083", "Ge -6.039 8.058 33.509", "Ge -0.038 12.077 34.981", "Ge -4.326 6.034 36.455", "Ge -1.791 1.876 37.917", "Ge -0.017 6.039 30.624", "Ge -6.054 9.999 31.991", "Ge -6.029 12.008 33.351", "Ge -4.057 8.046 34.982", "Ge -3.796 10.093 36.362", "Ge -1.991 6.199 37.493", "Ge -0.050 10.051 30.649", "Ge 2.003 6.049 32.022", "Ge 2.003 8.083 33.414", "Ge -4.093 12.026 34.839", "Ge -4.387 14.042 36.218", "Ge -1.155 8.379 38.210", "Ge -4.030 6.052 30.636", "Ge 1.973 10.097 32.031", "Ge -2.065 4.078 33.481", "Ge -0.056 0.053 34.884", "Ge -0.008 2.129 36.242", "Ge -2.553 13.683 37.866", "Ge -4.019 10.028 30.631", "Ge -2.023 6.064 32.050", "Ge -2.026 8.007 33.556", "Ge 0.017 4.046 34.762", "Ge 0.286 6.017 36.185", "Ge -5.983 10.099 37.498", "Ge -4.004 14.068 30.633", "Ge -2.044 10.026 32.109", "Ge -2.029 12.058 33.509", "Ge 0.059 8.108 34.893", "Ge 0.112 10.051 36.474", "N 1.958 6.041 37.096", "Ni 3.043 8.586 39.674", "Ni -2.246 2.901 40.146", "Ge -6.583 8.157 38.981", "Ge 0.160 2.385 40.802", "Ni -6.141 7.175 42.443", "Ni 0.595 1.505 43.135", "Ge 3.561 7.744 41.868", "Ge -1.724 2.159 43.658", "Ni -3.052 5.491 39.669", "Ni -4.569 8.009 40.365", "Ge -0.898 4.522 39.063", "Ge -2.273 7.314 40.894", "Ni -0.586 3.884 42.460", "Ni -1.768 6.334 43.145", "Ge -2.837 4.547 41.869", "Ge -4.073 7.050 43.658", "Ni -5.747 10.335 39.810", "Ni 1.075 4.700 40.271", "Ge -3.496 9.843 39.302", "Ge -4.641 12.206 40.707", "Ni -2.956 8.853 42.465", "Ni -4.158 11.232 43.099", "Ge -5.328 9.460 41.995", "Ge 1.512 3.782 43.636", "Ni -0.185 6.956 39.765", "Ni -1.250 9.559 40.320", "Ge 2.035 6.512 38.928", "Ge 0.977 8.738 40.860", "Ni 2.656 5.542 42.465", "Ni 1.450 7.921 43.114", "Ge 0.313 6.116 41.961", "Ge -0.887 8.615 43.660", "Ni -2.533 12.103 39.637", "Ni -3.746 14.377 40.048", "Ge -0.287 11.531 39.108", "Ge -5.272 5.758 40.753", "Ni 0.225 10.358 42.404", "Ni -0.912 12.816 43.072", "Ge -2.092 11.121 41.860", "Ge -3.263 13.455 43.633", "Ni -1.897 10.461 37.771", "Ni 3.061 8.691 45.275", "Ni -2.158 3.074 45.921", "Ge -6.628 8.045 44.725", "Ge 0.185 2.421 46.466", "Ni -6.173 7.170 48.079", "Ni 3.073 8.722 50.901", "Ni -2.138 3.104 51.549", "Ni 0.644 1.544 48.730", "Ge -6.625 8.059 50.342", "Ge 3.521 7.816 47.537", "Ge -1.699 2.206 49.290", "Ge 0.186 2.463 52.121", "Ni -6.194 7.193 53.686", "Ni 0.628 1.575 54.348", "Ge 3.508 7.854 53.140", "Ge -1.709 2.236 54.894", "Ni -3.337 5.511 45.261", "Ni -4.539 7.931 45.916", "Ge -1.016 4.816 44.731", "Ge -2.207 7.261 46.468", "Ni -0.566 3.947 48.069", "Ni -3.345 5.516 50.901", "Ni -4.547 7.922 51.548", "Ni -1.762 6.360 48.728", "Ge -1.007 4.846 50.337", "Ge -2.902 4.614 47.522", "Ge -4.096 7.032 49.289", "Ge -2.221 7.280 52.122", "Ni -0.576 3.983 53.686", "Ni -1.780 6.391 54.348", "Ge -2.913 4.644 53.140", "Ge -4.117 7.052 54.894", "Ni -5.760 10.318 45.265", "Ni 1.070 4.680 45.911", "Ge -3.408 9.705 44.716", "Ge -4.611 12.066 46.463", "Ni -2.963 8.779 48.075", "Ni -5.756 10.329 50.897", "Ni 1.067 4.708 51.544", "Ni -4.170 11.181 48.730", "Ge -3.414 9.667 50.340", "Ge -5.302 9.434 47.534", "Ge 1.511 3.813 49.284", "Ge -4.630 12.093 52.120", "Ni -2.984 8.799 53.686", "Ni -4.188 11.206 54.348", "Ge -5.321 9.460 53.140", "Ge 1.501 3.841 54.894", "Ni -0.130 7.101 45.268", "Ni -1.330 9.533 45.923", "Ge 2.210 6.429 44.731", "Ge 0.991 8.848 46.480", "Ni 2.651 5.555 48.074", "Ni -0.136 7.118 50.901", "Ni -1.339 9.526 51.551", "Ni 1.443 7.958 48.740", "Ge 2.206 6.447 50.342", "Ge 0.314 6.209 47.525", "Ge -0.893 8.632 49.292", "Ge 0.987 8.884 52.121", "Ni 2.635 5.588 53.686", "Ni 1.431 7.996 54.348", "Ge 0.297 6.249 53.140", "Ge -0.906 8.657 54.894", "Ni -2.524 11.954 45.268", "Ni -3.735 14.326 45.924", "Ge -0.203 11.276 44.684", "Ge -5.403 5.661 46.474", "Ni 0.240 10.376 48.080", "Ni -2.541 11.937 50.901", "Ni -3.746 14.339 51.548", "Ni -0.956 12.791 48.739", "Ge -0.201 11.269 50.342", "Ge -2.089 11.048 47.533", "Ge -3.298 13.450 49.288", "Ge -5.430 5.675 52.121", "Ni 0.227 10.404 53.686", "Ni -0.977 12.812 54.348", "Ge -2.110 11.065 53.140", "Ge -3.314 13.473 54.894"]}, "notes_on_the_results": {"warnings": ["At the interface r²SCAN puts N 0.18 eV lower as an interstitial, so the main values aren't those of its lowest site.", "In r²SCAN the Fermi level of the clean cell lies at or past a band edge of Ge. Carriers then limit the shift, which depends on the method's gap and the slab's thickness.", "In HSE06 the Fermi level of the clean cell lies at or past a band edge of Ge. Carriers then limit the shift, which depends on the method's gap and the slab's thickness.", "In r²SCAN a site about halfway to the interior of Ge differs from the like site there by −0.15 eV, so that reference depends on its depth or its neighbours.", "Inside NiGe, r²SCAN puts N 1.36 eV lower in place of Ni, so the main value from there isn't counted from its lowest site."]}, "run_times": ["r²SCAN relaxation in our DFT code, 49 runs (265 to 266 atoms): 399 to 1,946 s each on 32 vCPUs (AMD EPYC).", "search of the dopant's sites with the learned potential PET-MAD (265 atoms): 1,934 s on 16 vCPUs (AMD EPYC).", "r²SCAN single point in our DFT code, 16 runs (2 to 266 atoms): 5 to 672 s each on 16 vCPUs (AMD EPYC).", "r²SCAN single point in our DFT code, 14 runs (265 to 266 atoms): 443 to 1,016 s each on 32 vCPUs (AMD EPYC).", "run in our DFT code that needed a larger machine, 3 runs (265 atoms): 154 to 906 s each on 32 vCPUs (AMD EPYC).", "r²SCAN single point in our DFT code, 3 runs (265 atoms): 682 to 765 s each on 60 vCPUs (AMD EPYC, Intel Xeon).", "HSE06 single point in our DFT code, 14 runs (265 to 266 atoms): 508 to 1,645 s each on 60 vCPUs (AMD EPYC, Intel Xeon).", "HSE06 single point in our DFT code (2 atoms): 7 s on 16 vCPUs (AMD EPYC).", "r²SCAN band edges of a bulk crystal in our DFT code, 2 runs (2 atoms): 6 to 7 s each on 16 vCPUs (AMD EPYC).", "HSE06 band edges of a bulk crystal in our DFT code (2 atoms): 9 s on 16 vCPUs (AMD EPYC)."]}